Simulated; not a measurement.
{"formula": "FrRbVSe3", "space_group": "C2/m", "property": "refractive index and optical absorption", "method": {"name": "r²SCAN+rVV10 by independent particles, moved to HSE06's gap, without excitons, local fields, phonons or spin–orbit coupling", "program": "dft", "known_error": "We have no test on magnets, and in our tests on 54 other crystals with direct gaps over 1.2 eV, it missed the refractive index measured below the gap by 3% on average."}, "notes": ["HSE06 can open a false gap in a magnetic chalcogenide, pnictide or intermetallic compound of V, Cr, Fe, Co or Ni that is really a metal, or make a real gap far too wide: in one of our tests three times the measured one.", "The onsets share the error of HSE06's gap. In our tests on 44 magnetic insulators of 3d metals, HSE06 missed the measured gap, mostly an edge of absorption, by 0.7 eV on average, and was usually too wide.", "The remaining notes are on the crystal's structure and ground state.", "Nearly all the compounds of Fr from which the hull is built are copies of like elements' compounds, so a missing competing phase is likelier than usual.", "Without a U, the gap in r²SCAN+rVV10 of a compound with moments on an open d shell can be several times too narrow.", "r²SCAN+rVV10 can choose the wrong magnetic order, or give one to a crystal that really has none."], "caution": "Some of these results are doubtful; see the notes after them.", "values": {"refractive_index_at_long_wavelengths": 2.12, "electronic_permittivity": 4.48, "refractive_index_at_589_nm": 2.27, "refractive_index_at_589_nm_by_polarisation": {"along b": 2.04, "at 14° from a": 2.3, "at 51° from c": 2.44}, "birefringence_at_long_wavelengths": 0.27, "birefringence_at_589_nm": 0.396, "abbe_number": null, "onset_of_direct_absorption_at_1_per_μm_eV": 2.42, "onset_above_band_gap_eV": 0.15, "onset_of_direct_absorption_at_10_per_μm_eV": 3.31, "direct_absorption_at_589_nm_per_μm": 0, "efficiency_of_an_ideal_solar_cell_0.5_μm_thick_by_direct_absorption_percent": 10.5}, "structure": {"cell": {"a": 14.092, "b": 7.351, "c": 10.267, "beta": 126.91}, "sites": [["Fr", "4i", 0.2062, 0, 0.8227], ["Rb", "4i", 0.4176, 0, 0.6478], ["V", "4i", 0.1106, 0, 0.1716], ["Se", "4g", 0, 0.2515, 0], ["Se", "4i", 0.1125, 0, 0.3939], ["Se", "4i", 0.298, 0, 0.2425]], "relaxed_in": "r²SCAN+rVV10", "starting_structure": "a guess, made by putting other elements into another crystal's structure, with its cell estimated from like compounds, by learned potentials and a fit to DFT's volumes"}, "ground_state": {"method": "r²SCAN+rVV10", "program": "dft", "energy_above_hull_meV_per_atom": 9, "magnetic_order": "antiferromagnetic"}, "notes_on_the_results": {"notes": ["Every transition is moved up by 1.46 eV, which makes the least direct gap 2.32 eV, as in HSE06. The band gap in HSE06 is 2.27 eV, and without phonons nothing is absorbed between the two.", "The transition across r²SCAN+rVV10's least direct gap is forbidden or nearly so: its Kane energy 2|p|²/m is under 0.01 eV. The first transition at that point whose mean Kane energy is 1 eV or more lies 1.86 eV higher.", "Some polarisation reaches 1 per μm at 2.40 eV, and at 2.85 eV all of them do, a spread of 0.44 eV. The first polarisation lies nearly perpendicular to the ab plane and the last at 16° from b, 81° apart. In between, the strongest absorption falls back to 0.33 per μm, at 2.67 eV.", "Up to 9 eV, the mean ε₂, smoothed by 0.1 eV, has peaks of 2.9 at 3.5 eV, 6.9 at 4.2 eV, 4.0 at 5.8 eV and 4.1 at 6.6 eV.", "The mean index rises by 0.1078 from 656 to 486 nm, for an Abbe number of 11.8, which doesn't count, since the crystal absorbs at or near those wavelengths.", "Sunlight (AM1.5G) offers 9.5 mA/cm² above the band gap of 2.27 eV, of which a film 500 nm thick on a mirror, with no reflection at its front, absorbs 5.9 by direct transitions. With only the radiative loss of a perfect absorber with that gap, a film's efficiency would be 10.5%. That is as uncertain as the absorption near the edge.", "The shift exceeds the gap that it corrects, so the strength of the absorption near the edge is uncertain. Where that absorption is strong, the index is uncertain too, even at long wavelengths. In a magnet one shift for all transitions is crude, and those within an ion's own shell, which colour many such crystals, are missing."]}, "run_times": {"this_property": ["HSE06 single point (24 atoms, 8 k-points, spin-polarised): 33 s on 32 vCPUs (AMD EPYC).", "r²SCAN+rVV10 single point with independent-particle optics, 2 runs (24 atoms, 64 k-points, spin-polarised): 12 min (1 k-point for the optics, 60 empty bands) and 2.7 h (164 empty bands, k·p interpolation between the k-points) on 16 vCPUs (Intel Xeon).", "Together these used 47 vCPU-hours."]}}